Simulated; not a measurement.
{"series": "Core levels after adsorption of the methylaluminium chlorides on bare Si₀.₅Ge₀.₅(100), with buckled dimers (p(2×2))", "what_changes": "the number of Cl", "about": "These values are gathered from the members' own records, and the series may have further members that aren't given here. A pair of members is compared in the methods that have both. The methods disagree on it if two put it in opposite orders, each by more than any stated margin, and it's otherwise too close to tell if one is within that margin. Signs are counted likewise. A percentage is null where the mean size is within the margin. Agreement between methods doesn't show that they're right.", "quantities": [{"quantity": "Al 2p3/2 binding energy from the clean face's vacuum level, in eV", "methods_and_checks": ["Plane-wave PAW DFT in VASP 6.6.1, as the difference of total energies with and without a core hole, corrected on a surface for the hole's periodic images. Each functional takes the same structure, which r²SCAN+rVV10 in our DFT code relaxed, mostly from a learned potential's proposal. Each element's binding energies are tied to one measured line, so the functionals' agreement on their size shows little, and it's their changes between members that test them. The runs have a frozen core, and on our test molecules r²SCAN's 2p shifts of Al, Si, P and S were on average 6 to 7% larger than all-electron PySCF's, by up to 0.6 eV, and some metals' were off by as large a share or more. A small shift whose initial- and final-state parts nearly cancel can be off by a larger one. A member with unlike atoms of an element gives the sort that its note names. Unless the quantity names an element, that atom can be of another element from one member to the next, as the one that binds comes first. Outside metals each face has its own zero, its vacuum level, so a change of binding energy between faces includes that of their potentials, and spectra wouldn't show it as it stands. Members can differ in their site and coverage, and their own records have the known errors."], "members": [{"member": "AlMe2Cl", "note": "2p3/2 of Al in AlMe2Cl, bonded to 2 C and Cl, and to Ge of the surface; its sort is unchecked against measurements", "r²SCAN": 77.96, "HSE06": 77.88, "PBEsol": 77.84}, {"member": "AlCl3", "note": "2p3/2 of Al in AlCl3, bonded to 3 Cl, and to Ge of the surface; its sort is unchecked against measurements", "r²SCAN": 79.42, "HSE06": 79.36, "PBEsol": 79.16}], "agreement": {"margin": 0.1, "all methods": {"on_each_member's_sign": {"agree": 2, "disagree": 0}, "on_each_pair's_order": {"agree": 1, "disagree": 0}}, "HSE06 against r²SCAN": {"on_each_member's_sign": {"agree": 2, "disagree": 0}, "on_each_pair's_order": {"agree": 1, "disagree": 0}, "mean_difference": -0.07, "mean_absolute_difference_as_percent_of_the_mean_size": 0.1, "mean_absolute_difference_in_changes_between_members_as_percent_of_their_mean_size": 1.4}, "PBEsol against r²SCAN": {"on_each_member's_sign": {"agree": 2, "disagree": 0}, "on_each_pair's_order": {"agree": 1, "disagree": 0}, "mean_difference": -0.19, "mean_absolute_difference_as_percent_of_the_mean_size": 0.2, "mean_absolute_difference_in_changes_between_members_as_percent_of_their_mean_size": 9.6}}}, {"quantity": "shift of the named atom's line from the free molecule's, in eV", "methods_and_checks": ["Plane-wave PAW DFT in VASP 6.6.1, as the difference of total energies with and without a core hole, corrected on a surface for the hole's periodic images. Each functional takes the same structure, which r²SCAN+rVV10 in our DFT code relaxed, mostly from a learned potential's proposal. Each element's binding energies are tied to one measured line, so the functionals' agreement on their size shows little, and it's their changes between members that test them. The runs have a frozen core, and on our test molecules r²SCAN's 2p shifts of Al, Si, P and S were on average 6 to 7% larger than all-electron PySCF's, by up to 0.6 eV, and some metals' were off by as large a share or more. A small shift whose initial- and final-state parts nearly cancel can be off by a larger one. A member with unlike atoms of an element gives the sort that its note names. Unless the quantity names an element, that atom can be of another element from one member to the next, as the one that binds comes first. Outside metals each face has its own zero, its vacuum level, so a change of binding energy between faces includes that of their potentials, and spectra wouldn't show it as it stands. Members can differ in their site and coverage, and their own records have the known errors."], "members": [{"member": "AlMe2Cl", "note": "2p3/2 of Al in AlMe2Cl, bonded to 2 C and Cl, and to Ge of the surface; counted from free AlMe2Cl's Al bonded to 2 C and Cl; its sort is unchecked against measurements", "r²SCAN": -2.5, "HSE06": -2.55, "PBEsol": -2.53}, {"member": "AlCl3", "note": "2p3/2 of Al in AlCl3, bonded to 3 Cl, and to Ge of the surface; counted from free AlCl3's Al bonded to 3 Cl; its sort is unchecked against measurements", "r²SCAN": -3.22, "HSE06": -3.28, "PBEsol": -3.25}], "agreement": {"margin": 0.1, "all methods": {"on_each_member's_sign": {"agree": 2, "disagree": 0}, "on_each_pair's_order": {"agree": 1, "disagree": 0}}, "HSE06 against r²SCAN": {"on_each_member's_sign": {"agree": 2, "disagree": 0}, "on_each_pair's_order": {"agree": 1, "disagree": 0}, "mean_difference": -0.055, "mean_absolute_difference_as_percent_of_the_mean_size": 1.9, "mean_absolute_difference_in_changes_between_members_as_percent_of_their_mean_size": 1.4}, "PBEsol against r²SCAN": {"on_each_member's_sign": {"agree": 2, "disagree": 0}, "on_each_pair's_order": {"agree": 1, "disagree": 0}, "mean_difference": -0.03, "mean_absolute_difference_as_percent_of_the_mean_size": 1.0, "mean_absolute_difference_in_changes_between_members_as_percent_of_their_mean_size": 0.0}}}, {"quantity": "Cl 2p3/2 binding energy from the clean face's vacuum level, in eV", "methods_and_checks": ["Plane-wave PAW DFT in VASP 6.6.1, as the difference of total energies with and without a core hole, corrected on a surface for the hole's periodic images. Each functional takes the same structure, which r²SCAN+rVV10 in our DFT code relaxed, mostly from a learned potential's proposal. Each element's binding energies are tied to one measured line, so the functionals' agreement on their size shows little, and it's their changes between members that test them. The runs have a frozen core, and on our test molecules r²SCAN's 2p shifts of Al, Si, P and S were on average 6 to 7% larger than all-electron PySCF's, by up to 0.6 eV, and some metals' were off by as large a share or more. A small shift whose initial- and final-state parts nearly cancel can be off by a larger one. A member with unlike atoms of an element gives the sort that its note names. Unless the quantity names an element, that atom can be of another element from one member to the next, as the one that binds comes first. Outside metals each face has its own zero, its vacuum level, so a change of binding energy between faces includes that of their potentials, and spectra wouldn't show it as it stands. Members can differ in their site and coverage, and their own records have the known errors."], "members": [{"member": "AlMe2Cl", "note": "2p3/2 of Cl in AlMe2Cl, bonded to Al, and to Si of the surface; its sort is unchecked against measurements", "r²SCAN": 204.48, "HSE06": 204.4, "PBEsol": 204.38}, {"member": "AlCl3", "note": "2p3/2 of Cl in AlCl3, bonded to Al, and to Si of the surface; its sort is unchecked against measurements", "r²SCAN": 204.64, "HSE06": 204.57, "PBEsol": 204.52}], "agreement": {"margin": 0.1, "all methods": {"on_each_member's_sign": {"agree": 2, "disagree": 0}, "on_each_pair's_order": {"agree": 1, "disagree": 0}}, "HSE06 against r²SCAN": {"on_each_member's_sign": {"agree": 2, "disagree": 0}, "on_each_pair's_order": {"agree": 1, "disagree": 0}, "mean_difference": -0.075, "mean_absolute_difference_as_percent_of_the_mean_size": 0.0, "mean_absolute_difference_in_changes_between_members_as_percent_of_their_mean_size": 6.2}, "PBEsol against r²SCAN": {"on_each_member's_sign": {"agree": 2, "disagree": 0}, "on_each_pair's_order": {"agree": 1, "disagree": 0}, "mean_difference": -0.11, "mean_absolute_difference_as_percent_of_the_mean_size": 0.1, "mean_absolute_difference_in_changes_between_members_as_percent_of_their_mean_size": 12.5}}}, {"quantity": "shift from the substrate's own line, of a surface atom that the species has changed, in eV", "methods_and_checks": ["Plane-wave PAW DFT in VASP 6.6.1, as the difference of total energies with and without a core hole, corrected on a surface for the hole's periodic images. Each functional takes the same structure, which r²SCAN+rVV10 in our DFT code relaxed, mostly from a learned potential's proposal. Each element's binding energies are tied to one measured line, so the functionals' agreement on their size shows little, and it's their changes between members that test them. The runs have a frozen core, and on our test molecules r²SCAN's 2p shifts of Al, Si, P and S were on average 6 to 7% larger than all-electron PySCF's, by up to 0.6 eV, and some metals' were off by as large a share or more. A small shift whose initial- and final-state parts nearly cancel can be off by a larger one. A member with unlike atoms of an element gives the sort that its note names. Unless the quantity names an element, that atom can be of another element from one member to the next, as the one that binds comes first. Outside metals each face has its own zero, its vacuum level, so a change of binding energy between faces includes that of their potentials, and spectra wouldn't show it as it stands. Members can differ in their site and coverage, and their own records have the known errors."], "members": [{"member": "AlMe2Cl", "note": "2p3/2 of surface Si bonded to Si and 2 Ge, and to Cl of the species; its sort is unchecked against measurements", "r²SCAN": 0.63, "HSE06": 0.68, "PBEsol": 0.58}, {"member": "AlCl3", "note": "2p3/2 of surface Si bonded to Si and 2 Ge, and to Cl of the species; its sort is unchecked against measurements", "r²SCAN": 0.69, "HSE06": 0.75, "PBEsol": 0.63}], "agreement": {"margin": 0.1, "all methods": {"on_each_member's_sign": {"agree": 2, "disagree": 0}, "on_each_pair's_order": {"agree": 0, "disagree": 0, "too_close_to_tell": 1}}, "HSE06 against r²SCAN": {"on_each_member's_sign": {"agree": 2, "disagree": 0}, "on_each_pair's_order": {"agree": 0, "disagree": 0, "too_close_to_tell": 1}, "mean_difference": 0.055, "mean_absolute_difference_as_percent_of_the_mean_size": 8.3, "mean_absolute_difference_in_changes_between_members_as_percent_of_their_mean_size": null}, "PBEsol against r²SCAN": {"on_each_member's_sign": {"agree": 2, "disagree": 0}, "on_each_pair's_order": {"agree": 0, "disagree": 0, "too_close_to_tell": 1}, "mean_difference": -0.055, "mean_absolute_difference_as_percent_of_the_mean_size": 8.3, "mean_absolute_difference_in_changes_between_members_as_percent_of_their_mean_size": null}}}]}